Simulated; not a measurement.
{"formula": "Y2PtAl3", "space_group": "P6_3/mmc", "property": "relaxed structure and formation energy", "method": {"name": "r²SCAN", "program": "dft", "known_error": "On alloys and other crystals with few anions or none in our tests, it missed measured formation enthalpies by 0.05 eV per atom and volumes by 1.5% on average. Its competing phases and elements may have used any of our builds. Put on one zero, their energies agreed within 0.13 meV per atom in nine of ten, but about one magnetic run in fifty ended in another state."}, "notes": ["A learned potential took the relaxation's first steps, and DFT finished it. No distortion of lower symmetry was looked for, except any that an order of spins or orbitals brings, so the crystal may be unstable against one.", "The values with spin–orbit coupling rest on a further run, with no atom moved. All the others leave it out.", "The hull is built from a list of measured and predicted phases of these elements, in the same method. Most of those were relaxed by a learned potential and then loosely by DFT, which in a few left the potential's cell as it was.", "In our tests the cohesive energies of 22 transition metals missed by 0.4 eV per atom on average, and a compound carries its elements' errors in proportion.", "The states at the Fermi level are averaged over about 0.1 eV.", "The formation energy is relative to hcp Y (ferromagnetic in r²SCAN, unlike the real metal; the moments lower that metal by about 40 meV per Y atom), fcc Pt and fcc Al."], "caution": "Some of these results are doubtful; see the notes after them.", "structure": {"cell": {"a": 5.531, "c": 8.741}, "sites": [["Y", "4f", "1/3", "2/3", 0.0636], ["Pt", "2a", 0, 0, 0], ["Al", "6h", 0.8338, 0.6676, 0.25]], "relaxed_in": "r²SCAN", "before_relaxation": {"source": "a calculated one from the Alexandria database", "space_group": "P6_3/mmc", "cell": {"a": 5.562, "c": 8.748}, "sites": [["Y", "4f", "1/3", "2/3", 0.0622], ["Pt", "2a", 0, 0, 0], ["Al", "6h", 0.8333, 0.6666, 0.25]]}}, "values": {"formation_energy_eV_per_atom": -0.866, "energy_above_hull_meV_per_atom": 47, "cohesive_energy_eV_per_atom": 4.98, "band_gap_eV": 0.0, "states_at_fermi_level_per_eV_per_atom": 0.75, "unenhanced_sommerfeld_coefficient_mJ_per_K2_per_mol_of_atoms": 1.76, "density_g_per_cm3": 6.51, "volume_Å3_per_atom": 19.3, "magnetic_order": "none", "kind_of_order_is_decided_in_this_method": false, "list_of_orders": [{"order": "parallel spins", "energy_meV_per_magnetic_atom": -2.3}, {"order": "no moments", "energy_meV_per_magnetic_atom": 0}], "formation_energy_with_spin_orbit_eV_per_atom": -0.862, "band_gap_with_spin_orbit_eV": 0.0, "states_at_fermi_level_with_spin_orbit_per_eV_per_atom": 0.76, "dimensions_of_bonding": 3, "is_polar": false, "nearest_neighbours_Å": {"Pt–Al": 2.7, "Y–Al": 3.17}, "neighbours": {"Y": "9 Al (3 at 3.17 and 6 at 3.21 Å), 3 Pt at 3.24 Å and 4 Y (1 at 3.26 and 3 at 3.38 Å)", "Pt": "6 Al at 2.70 Å and 6 Y at 3.24 Å [icosahedron]", "Al": "2 Pt at 2.70 Å, 4 Al (2 at 2.76 and 2 at 2.77 Å) and 6 Y (2 at 3.17 and 4 at 3.21 Å) [icosahedron]"}, "lowest_mixture_of_other_formulas": [{"formula": "Y3PtAl5", "space_group": "P-62m", "share_of_atoms": 0.75, "formation_energy_eV_per_atom": -0.804, "structure_is_by_analogy": true}, {"formula": "YPtAl", "space_group": "Pnma", "share_of_atoms": 0.25, "formation_energy_eV_per_atom": -1.241, "structure_is_from": "the Materials Project"}], "energy_above_that_mixture_meV_per_atom": 47}, "notes_on_the_results": {"notes": ["Another structure of this formula, one from Alexandria in space group R-3m, lies 1 meV per atom above the crystal, which counts as a tie, and has nearly the same volume.", "The magnetic order is undecided, since the lowest states are too close to rank with confidence. One of them has a net moment of 0.5 μB per formula unit, and the values are for another.", "This is the lowest state found from eight collinear starts. The list's distances and energies, per Y, are from rougher runs with fewer k-points, on the structure relaxed from parallel spins. The differences below zero are too small for those runs to tell, and the lowest had no final run."]}, "run_times": {"relaxation_and_ground_state": ["The learned potential PET-MAD, first guess at the structure, which DFT may not use (12 atoms): 9 s on 4 vCPUs (AMD EPYC).", "r²SCAN single point, 10 runs (12 atoms): from 8 s (196 k-points, light settings) to 1.8 min (196 k-points, spin-polarised, light settings) on 4 vCPUs (Intel Xeon), summing to 6.9 min.", "r²SCAN single point, 6 runs (spin-polarised): from 12 s (12 atoms, 486 k-points) to 40 s (24 atoms, 96 k-points, light settings) on 16 vCPUs, summing to 2.3 min.", "r²SCAN relaxation, 2 runs (12 atoms, 245 k-points, spin-polarised, 5 steps): 14 to 16 s each on 16 vCPUs (AMD EPYC).", "r²SCAN single point with band energies (12 atoms, 245 k-points, bands at 95 k-points): 7 s on 16 vCPUs (AMD EPYC).", "r²SCAN single point with density of states (12 atoms, 108 k-points, 864-point k-mesh for the density of states): 24 s on 4 vCPUs (Intel Xeon).", "r²SCAN+SOC single point with density of states (12 atoms, 108 k-points, 864-point k-mesh for the density of states): 18 s on 16 vCPUs (AMD EPYC).", "Together these used 81 vCPU-minutes."]}}